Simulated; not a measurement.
{"what": "The passage of one Cr atom through graphene with a single C vacancy.", "series": ["Metals through graphene with a single C vacancy (the metal changes)", "Cr through graphene with a single C vacancy, under biaxial tension (the strain changes)", "Cr through openings in graphene (the opening changes)"], "method": "Plane-wave PAW DFT in our DFT code, with a smooth cutoff about 480 eV, Gaussian smearing of 0.05 eV, a dipole correction and a search for lower electronic states at each minimum and top. Structures, and every value that names no other method, are from r²SCAN+rVV10 on a shifted 2×2 k-mesh, at its own lattice constant. The values of HSE06+rVV10, rev-vdW-DF2, RPBE are single points at those structures, and not their own minima or saddles. HSE06's rVV10 has our DFT code's own fitted damping. RPBE has no dispersion. Each value under energies includes the change that r²SCAN+rVV10 gave on a shifted 4×4 k-mesh. The periodic cell is neutral, with one guest, and the sheet free-standing, with no substrate, metal film or field. Energies are static, with no zero-point or thermal terms, and with collinear spin and no spin–orbit coupling.", "search": "The learned potential PET-MAD-S 1.6 proposed the structures: it dropped the atom on up to ten spots of each face (or of one, where they're alike) and put it at 16 random places in the sheet, all within 2.3 Å of the defect's middle, and relaxed 13 ways through, of which 1 had its minima relaxed in DFT. The minima and tops given here were then relaxed in r²SCAN+rVV10, with every atom free and the cell fixed, the tops by a climbing elastic band. The atom was also dropped into the widest channel in r²SCAN+rVV10 itself. The path is the lowest over all those hops, which may be joined through copies by symmetry. Hops that looked far lower than the highest weren't climbed. No path was tried on which the atom stays behind in place of one of the sheet's, so a lower route may exist.", "lab_check": "The barriers are unchecked, as we found no measured one for a metal's passage through a known opening. Against related measurements, mostly on supported sheets or bulk crystals, r²SCAN+rVV10 missed two of our marks. Taking a top under the free atom's energy plus 0.3 eV as passable, it gave 4 of 5 reported outcomes (3 of them inferred with DFT's help), but not the only one that was blocked, Au at bilayer silica. For K on graphene it gave a binding 46% (0.46 eV) stronger, and a height just over 7% lower, than those on graphite, against marks of 25% and 7%. It met our marks on 6 bond lengths in graphene's holes (1.2% off on average; 4 are EXAFS fits of N-doped carbon powders) and on adatoms' sites and magnetism (5 of 6 right, but not Co's site).", "known_errors": "The search can miss a lower path or minimum. A second one, with other random starts and twice the effort, moved 5 of 58 random cases' barriers by over 0.1 eV: one down by 0.4 eV (53%), and four up by 8 to 14%. Another learned potential led DFT to a barrier over 0.1 eV lower in 2 of 27 (by 4 to 5%), and to such a deeper minimum in 1 of 28 (by 7% of its binding). Cells about twice as large moved 10 barriers by 0.05 eV on average (1.5% of their mean, but 45% of the smallest), and their binding energies by up to 7%, though the cases that depend most on the k-mesh weren't among them. In 4 cases VASP, on the same structures, differed by up to 0.02 eV in the barrier (at most 8%) and up to 0.13 eV in the binding energy (29% of that one).", "definitions": "A minimum counts if the guest has pulled none of the sheet's atoms from its place and lies within 3.1 Å of the defect's axis, or else only where no other was found. A landing is the lowest such one that an atom dropped from that side relaxed into, which can lie within the sheet, or at which the proposed paths stopped at over 0.5 Å from the middle on that side, if the way from there has the same top. A barrier is the path's top over that landing, so it leaves out the energy to get away again afterwards. The binding energy is the free atom's and the empty sheet's, less that of the deepest minimum that counts, which needn't lie on the path. A height is over the sheet's middle plane, as that lies about the atom. The solid metal is antiferromagnetic bcc Cr.", "empty_sheet": {"cell": "C71", "unstrained_lattice_constant_A": 2.455, "faces_are_alike": true, "widest_straight_channel_radius_to_the_nuclei_A": 1.4, "buckling_A": 0.01, "cell_moment_muB": {"r²SCAN+rVV10": 2.0, "HSE06+rVV10": 2.0, "rev-vdW-DF2": 1.87, "RPBE": 1.96}, "work_function_of_the_upper_face_eV": 4.51, "about": "This is the lowest form that was found from starts near the plain cut. One whose atoms have hopped to other sites could be lower.", "largest_move_as_the_opening_relaxed_A": 0.2}, "free_atom_moment_muB": {"r²SCAN+rVV10": 6.0, "HSE06+rVV10": 6.0, "rev-vdW-DF2": 6.0, "RPBE": 6.0}, "outcome": "In r²SCAN+rVV10 the opening holds the atom 5.5 eV more tightly than the perfect sheet does, so getting away costs more than passing.", "energies": {"barrier_from_above_eV": {"r²SCAN+rVV10": 3.3, "HSE06+rVV10": 3.4, "rev-vdW-DF2": 3.21, "RPBE": 3.23}, "binding_energy_eV": {"r²SCAN+rVV10": 5.96, "HSE06+rVV10": 5.61, "rev-vdW-DF2": 6.33, "RPBE": 5.63}, "top_over_the_free_atom_eV": {"r²SCAN+rVV10": -2.66, "HSE06+rVV10": -2.2, "rev-vdW-DF2": -3.12, "RPBE": -2.4}, "deepest_minimum_over_the_solid_metal_eV": {"r²SCAN+rVV10": -2.21}, "top_over_the_solid_metal_eV": {"r²SCAN+rVV10": 1.09}, "deepest_minimum_over_an_adatom_on_the_perfect_sheet_eV": {"r²SCAN+rVV10": -5.54, "HSE06+rVV10": -5.35, "rev-vdW-DF2": -5.92, "RPBE": -5.68}, "top_over_an_adatom_on_the_perfect_sheet_eV": {"r²SCAN+rVV10": -2.24, "HSE06+rVV10": -1.95, "rev-vdW-DF2": -2.71, "RPBE": -2.45}}, "agreement": {"barrier_from_above": "The 4 functionals span 0.19 eV (6% of r²SCAN+rVV10's value), and agree on the sign.", "binding_energy": "The 4 functionals span 0.72 eV (12% of r²SCAN+rVV10's value), and agree on the sign.", "top_over_the_free_atom": "The 4 functionals span 0.92 eV (35% of r²SCAN+rVV10's value), and agree on the sign."}, "rates": {"about": "log₁₀ of the passages a second of an atom at the upper landing, by Arrhenius's law with an assumed, and not calculated, attempt frequency of 10¹³ per second. It leaves out getting away on the far side, and the atom's leaving by easier ways.", "at_100_C": {"r²SCAN+rVV10": -31.6, "HSE06+rVV10": -32.9, "rev-vdW-DF2": -30.4, "RPBE": -30.6, "spread_in_decades": 2.6}, "at_400_C": {"r²SCAN+rVV10": -11.7, "HSE06+rVV10": -12.5, "rev-vdW-DF2": -11.0, "RPBE": -11.2, "spread_in_decades": 1.4}}, "landing_from_above": {"height_A": 1.25, "nearest_neighbours_A": {"C": [1.85, 1.85, 1.85]}, "guest_hirshfeld_moment_muB": 2.36, "guest_bader_charge_e": 1.19, "largest_move_of_a_sheet_atom_A": 0.62, "cell_moment_muB": {"r²SCAN+rVV10": 2.0, "HSE06+rVV10": 2.0, "rev-vdW-DF2": 2.0, "RPBE": 2.0}, "work_function_of_the_upper_face_eV": 3.78}, "top_of_the_path": {"height_A": -0.37, "nearest_neighbours_A": {"C": [1.76, 1.76, 1.76]}, "guest_hirshfeld_moment_muB": 2.39, "guest_bader_charge_e": 1.2, "largest_move_of_a_sheet_atom_A": 1.04, "cell_moment_muB": {"r²SCAN+rVV10": 2.0, "HSE06+rVV10": 2.0, "rev-vdW-DF2": 2.03, "RPBE": 2.01}, "work_function_of_the_upper_face_eV": 4.46, "energy_of_bending_the_sheet_alone_eV": 2.44}, "path": {"about": "From above to below, in r²SCAN+rVV10, without the finer mesh. Energies count from the landing from above, and the images' include the smearing's entropy.", "steps": [{"minimum_eV": 0.0, "height_A": 1.25, "nearest_neighbours_A": {"C": [1.85, 1.85, 1.85]}}, {"hop": "climbed", "top_eV": 3.31, "images_height_A": [1.25, 1.16, 1.02, 0.7, -0.37, -1.25], "images_eV": [0.0, 0.21, 0.64, 1.45, 3.31, 0.0], "images_cell_moment_muB": [2.0, 2.0, 2.0, 2.0, 2.0, 2.0]}, {"minimum_eV": 0.0, "height_A": -1.25, "nearest_neighbours_A": {"C": [1.85, 1.85, 1.85]}}], "crosses_this_far_from_the_axis_A": 0.0}, "structures": {"about": "Cartesian positions in Å, from r²SCAN+rVV10, of the guest and of 24 of the sheet's atoms about its way.", "cell": [[14.728, 0.0, 0.0], [-7.364, 12.755, 0.0], [0.0, 0.0, 14.0]], "empty": ["C 1.19 -0.51 0.00", "C -1.14 1.99 0.00", "C 0.15 1.29 0.00", "C -1.18 3.46 0.00", "C 1.15 -1.98 0.00", "C 2.40 -2.75 0.00", "C 2.46 0.05 0.00", "C 3.68 -0.68 0.00", "C 1.28 2.10 0.00", "C 2.53 1.46 0.00", "C 0.02 4.21 0.00", "C 1.25 3.53 0.00", "C 3.66 -2.09 0.00", "C 3.73 2.15 0.00", "C -3.73 -0.74 0.00", "C -3.72 -2.15 0.00", "C -2.50 -2.86 0.00", "C -2.50 -0.04 0.00", "C -1.37 -0.79 0.00", "C -3.65 2.10 0.00", "C -2.43 1.38 0.00", "C 0.00 -4.21 0.00", "C -1.28 -2.15 0.00", "C -0.02 -2.79 0.00"], "landing_from_above": ["Cr 0.00 0.00 1.58", "C 1.33 -0.77 0.54", "C -1.24 2.16 0.29", "C 0.00 1.54 0.55", "C -1.23 3.56 0.07", "C 1.25 -2.15 0.29", "C 2.47 -2.85 0.07", "C 2.49 -0.01 0.29", "C 3.70 -0.71 0.07", "C 1.24 2.16 0.29", "C 2.47 1.42 0.24", "C 0.00 4.26 0.01", "C 1.23 3.56 0.07", "C 3.69 -2.13 0.01", "C 3.68 2.13 0.05", "C -3.70 -0.71 0.07", "C -3.69 -2.13 0.01", "C -2.47 -2.85 0.06", "C -2.49 -0.01 0.29", "C -1.33 -0.77 0.54", "C -3.68 2.13 0.05", "C -2.47 1.42 0.24", "C 0.00 -4.25 0.05", "C -1.25 -2.15 0.29", "C 0.00 -2.85 0.24"], "top_of_the_path": ["Cr 0.00 0.00 -0.91", "C 1.53 -0.88 -0.91", "C -1.26 2.24 -0.51", "C 0.00 1.76 -0.88", "C -1.25 3.60 -0.13", "C 1.31 -2.22 -0.54", "C 2.49 -2.88 -0.15", "C 2.58 -0.03 -0.53", "C 3.74 -0.72 -0.14", "C 1.26 2.24 -0.52", "C 2.49 1.44 -0.45", "C 0.00 4.28 -0.03", "C 1.25 3.60 -0.14", "C 3.71 -2.14 -0.03", "C 3.68 2.13 -0.12", "C -3.74 -0.72 -0.14", "C -3.71 -2.14 -0.03", "C -2.49 -2.88 -0.14", "C -2.57 -0.03 -0.52", "C -1.52 -0.88 -0.88", "C -3.68 2.13 -0.11", "C -2.49 1.44 -0.43", "C 0.00 -4.25 -0.12", "C -1.31 -2.22 -0.53", "C 0.00 -2.87 -0.45"]}, "run_times": ["relaxation with r²SCAN+rVV10 in our DFT code (2 atoms): 4 s on 8 vCPUs (AMD EPYC).", "starting structures, relaxed by the learned potential PET-MAD-S 1.6 (71 atoms): 60 s on 4 vCPUs (AMD EPYC).", "r²SCAN+rVV10 relaxations in our DFT code, with searches for lower electronic states, 17 runs (71 to 72 atoms): 144 to 320 s each on 16 vCPUs (AMD EPYC).", "a search for resting places and paths, by the learned potential PET-MAD-S 1.6 (72 atoms): 703 s on 8 vCPUs (AMD EPYC).", "r²SCAN+rVV10 climbing elastic band in our DFT code, with a search for lower electronic states at its top (72 atoms): 1,089 s on 16 vCPUs (Intel Xeon).", "single points in our DFT code, with searches for lower electronic states, by r²SCAN+rVV10, rev-vdW-DF2, RPBE, 4 runs (1 to 72 atoms): 35 to 352 s each on 16 vCPUs (AMD EPYC).", "HSE06+rVV10 single point in our DFT code, started from r²SCAN+rVV10's, with searches for lower electronic states, 4 runs (1 to 72 atoms): 17 to 32 s each on one H200.", "single points in our DFT code, with searches for lower electronic states, by r²SCAN+rVV10 (71 atoms): 254 s on 16 vCPUs (Intel Xeon).", "r²SCAN+rVV10 relaxation of the solid metal in our DFT code (2 atoms): 10 s on 8 vCPUs (AMD EPYC)."]}